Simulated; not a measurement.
{"formula": "C16H10Br2F4N6O2", "space_group": "P-1", "property": "refractive index and optical absorption", "method": {"name": "r²SCAN+rVV10 by independent particles, moved to HSE06's gap, without excitons, local fields, phonons or spin–orbit coupling", "program": "dft", "known_error": "In our tests on three crystals of molecules or rare-gas atoms the refractive index was 6 to 9% too high, partly because their relaxed cells are denser than the measured ones."}, "notes": ["Local fields, which are strong in a molecule or a molecular ion, would lower the index most along its bonds, and can halve the birefringence, though they hardly changed a carbonate's.", "The onsets rest on HSE06's gap, which is too narrow in such crystals, and leave out excitons, which lower a real edge and so take back much of that error, or reverse it. In our two tests, that gap lay 0.3 and 0.4 eV above the measured edge of absorption.", "Coordinates of k are in the reciprocal axes of the conventional cell.", "The remaining notes are on the crystal's structure and ground state.", "In a crystal of molecules, the gap in r²SCAN+rVV10 was typically 35 to 45% narrower than by G₀W₀ in our tests."], "structure": {"cell": {"a": 4.987, "b": 5.652, "c": 16.213, "alpha": 98.03, "beta": 91.61, "gamma": 104.33}, "sites": [["C", "2i", -0.0033, 0.0555, 0.4201], ["C", "2i", 0.0529, 0.6241, 0.8689], ["C", "2i", 0.1538, 0.4355, 0.8269], ["C", "2i", 0.1398, 0.8304, 0.5194], ["C", "2i", 0.1382, 0.8845, 0.4385], ["C", "2i", 0.1781, 0.4344, 0.0742], ["C", "2i", 0.36, 0.9068, 0.8091], ["C", "2i", 0.4589, 0.718, 0.7664], ["H", "2i", 0.0687, 0.2457, 0.8361], ["H", "2i", 0.1832, 0.0731, 0.0541], ["H", "2i", 0.4287, 0.2708, 0.0011], ["H", "2i", 0.4473, 0.0976, 0.8016], ["H", "2i", 0.3761, 0.2408, 0.2756], ["O", "2i", 0.2718, 0.6507, 0.0619], ["N", "2i", 0.1548, 0.8601, 0.8596], ["N", "2i", 0.2708, 0.2437, 0.0406], ["N", "2i", 0.3566, 0.4824, 0.7747], ["Br", "2i", 0.328, 0.7377, 0.3562], ["F", "2i", -0.0152, 0.1096, 0.3429], ["F", "2i", 0.2757, 0.67, 0.5407]], "relaxed_in": "r²SCAN+rVV10", "starting_structure": "a measured one from the Crystallography Open Database"}, "values": {"refractive_index_at_long_wavelengths": 1.76, "electronic_permittivity": 3.11, "refractive_index_at_589_nm": 1.8, "refractive_index_at_589_nm_by_polarisation": {"at 45° from a": 1.56, "at 24° from b": 1.83, "another way at 45° from a": 1.99}, "birefringence_at_long_wavelengths": 0.39, "birefringence_at_589_nm": 0.429, "abbe_number": 26, "onset_of_direct_absorption_at_1_per_μm_eV": 4.26, "onset_above_band_gap_eV": 0.28, "onset_of_direct_absorption_at_10_per_μm_eV": 5.16, "direct_absorption_at_589_nm_per_μm": 0, "efficiency_of_an_ideal_solar_cell_0.5_μm_thick_by_direct_absorption_percent": 0.0}, "ground_state": {"method": "r²SCAN+rVV10", "program": "dft", "energy_above_hull_meV_per_atom": 302, "magnetic_order": "none"}, "notes_on_the_results": {"notes": ["Every transition is moved up by 1.21 eV, which makes the least direct gap 4.11 eV, as in HSE06. The band gap in HSE06 is 3.97 eV, and without phonons nothing is absorbed between the two.", "The transition across r²SCAN+rVV10's least direct gap, at the zone-boundary point k = (0, 0, 0.5), is forbidden or nearly so: its Kane energy 2|p|²/m is under 0.01 eV. The first transition at that point whose mean Kane energy is 1 eV or more lies 1.24 eV higher.", "Some polarisation reaches 1 per μm at 4.13 eV, and each has done so by 4.51 eV. But they don't all reach it at once until 4.76 eV.", "Up to 11 eV, the mean ε₂, smoothed by 0.1 eV, has 5 peaks, of which the lowest in energy and the most prominent are 5.4 at 5.7 eV, 1.8 at 7.2 eV, 1.9 at 8.0 eV and 2.7 at 10.6 eV.", "The remaining notes are on the crystal's structure and ground state.", "Its volume ends 8% smaller than in the measured structure from which it began. The calculation leaves out thermal and zero-point expansion."]}, "run_times": {"this_property": ["HSE06 single point with band energies (40 atoms, 24 k-points, bands at 5 k-points): 30 s on 32 vCPUs (AMD EPYC).", "r²SCAN+rVV10 single point with independent-particle optics (40 atoms, 50 k-points, 182 bands, k·p interpolation between the k-points): 42 s on 16 vCPUs (AMD EPYC).", "r²SCAN+rVV10 single point with independent-particle optics (40 atoms, 50 k-points, 1 k-point for the optics, 58 empty bands): 29 s on 16 vCPUs (AMD EPYC).", "Together these used 35 vCPU-minutes."]}}